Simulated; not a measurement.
{"formula": "Mg4Pt2Ag", "space_group": "R-3m", "property": "relaxed structure and formation energy", "method": {"name": "r²SCAN", "program": "our DFT code", "known_error": "On alloys and other crystals with few anions or none in our tests, it missed measured formation enthalpies by 0.05 eV per atom and volumes by 1.5% on average. Its competing phases and elements may have used any of our builds. Put on one zero, their energies agreed within 0.13 meV per atom in nine of ten, but about one magnetic run in fifty ended in another state."}, "notes": ["A learned potential took the relaxation's first steps, and DFT finished it. No distortion of lower symmetry was looked for, except any that an order of spins or orbitals brings, so the crystal may be unstable against one.", "The values with spin–orbit coupling rest on a further run, with no atom moved. All the others leave it out. In our tests on six compounds, our DFT code and VASP differed by 0.01 eV per atom on average in the coupling's effect on the formation energy.", "The hull is built from a list of measured and predicted phases of these elements, in the same method. Most of those were relaxed by a learned potential and then loosely by DFT, which in a few left the potential's cell as it was.", "In our tests the cohesive energies of 22 transition metals missed by 0.4 eV per atom on average, and a compound carries its elements' errors in proportion.", "The states at the Fermi level are averaged over about 0.1 eV.", "A label such as Mg1 counts that element's sites, in the structure's order.", "The formation energy is relative to hcp Mg, fcc Pt and fcc Ag.", "Our list of phases has no other structure of this formula, so none was compared."], "structure": {"cell": {"a": 4.512, "c": 21.438}, "sites": [["Mg", "6c", 0, 0, 0.1308], ["Mg", "6c", 0, 0, 0.3853], ["Pt", "6c", 0, 0, 0.2553], ["Ag", "3a", 0, 0, 0]], "relaxed_in": "r²SCAN", "before_relaxation": {"source": "a calculated one from the Alexandria database", "space_group": "R-3m", "cell": {"a": 4.559, "c": 21.541}, "sites": [["Mg", "6c", 0, 0, 0.1306], ["Mg", "6c", 0, 0, 0.3857], ["Pt", "6c", 0, 0, 0.2549], ["Ag", "3a", 0, 0, 0]]}}, "values": {"formation_energy_eV_per_atom": -0.644, "energy_above_hull_meV_per_atom": 6, "cohesive_energy_eV_per_atom": 3.65, "band_gap_eV": 0.0, "states_at_fermi_level_per_eV_per_atom": 0.35, "unenhanced_sommerfeld_coefficient_mJ_per_K2_per_mol_of_atoms": 0.83, "density_g_per_cm3": 7.85, "volume_Å3_per_atom": 18.0, "magnetic_order": "none", "formation_energy_with_spin_orbit_eV_per_atom": -0.618, "band_gap_with_spin_orbit_eV": 0.0, "states_at_fermi_level_with_spin_orbit_per_eV_per_atom": 0.32, "dimensions_of_bonding": 3, "is_polar": false, "nearest_neighbours_Å": {"Mg–Pt": 2.66, "Mg–Ag": 2.8}, "neighbours": {"Mg1": "4 Pt (1 at 2.67 and 3 at 2.84 Å), 1 Ag at 2.80 Å and 6 Mg (3 at 3.02 and 3 at 3.10 Å)", "Mg2": "4 Pt (3 at 2.66 and 1 at 2.79 Å), 3 Ag at 2.83 Å and 3 Mg at 3.10 Å", "Pt": "8 Mg at 2.66 to 2.84 Å and 3 Ag at 3.10 Å", "Ag": "8 Mg (2 at 2.80 and 6 at 2.83 Å) and 6 Pt at 3.10 Å"}, "lowest_mixture_of_other_formulas": [{"formula": "Mg2PtAg", "space_group": "Fm-3m", "share_of_atoms": 0.571, "formation_energy_eV_per_atom": -0.583, "structure_is_from": "the Materials Project"}, {"formula": "Mg2Pt", "space_group": "I4/mcm", "share_of_atoms": 0.429, "formation_energy_eV_per_atom": -0.739, "structure_is_from": "the Materials Project"}], "energy_above_that_mixture_meV_per_atom": 6}, "notes_on_the_results": {"notes": ["The relaxed crystal is itself among the listed phases, one from Alexandria.", "No lower state came from starting with parallel spins."]}, "run_times": {"relaxation_and_ground_state": ["The learned potential PET-MAD, first guess at the structure, which DFT may not use (7 atoms): 11 s on 4 vCPUs (AMD EPYC).", "Our DFT code, r²SCAN single point, 5 runs (7 atoms): from 5 s (256 k-points, light settings) to 9 s (864 k-points) on 4 vCPUs, summing to 37 s.", "Our DFT code, r²SCAN relaxation (7 atoms, 320 k-points, 5 steps): 11 s on 4 vCPUs (Intel Xeon Platinum 8488C).", "Our DFT code, r²SCAN single point with band energies (7 atoms, 392 k-points, bands at 180 k-points): 29 s on 4 vCPUs (Intel Xeon Platinum 8223CL).", "Our DFT code, r²SCAN single point with density of states (7 atoms, 196 k-points, 1,568-point k-mesh for the density of states): 9 s on 4 vCPUs (AMD EPYC 9R45).", "Our DFT code, r²SCAN+SOC single point with density of states (7 atoms, 196 k-points, 1,568-point k-mesh for the density of states): 49 s on 4 vCPUs (Intel Xeon 6975P-C).", "Together these used 9.7 vCPU-minutes."]}}